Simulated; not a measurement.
{"formula": "TbInO3", "space_group": "P6_3cm", "property": "relaxed structure and ground state", "method": {"name": "vdW-DF-cx", "program": "VASP 6.6.1", "in_general": "The crystal is relaxed with density functional theory in VASP, a plane-wave PAW code, using vdW-DF-cx, a nonlocal van der Waals functional, with spin. DFT starts from a learned potential's guess (PET-MAD or PET-OMat) where that lies near the starting structure, and from the starting structure too where the guess goes far. A few collinear magnetic orders are tried wherever a moment survives, and the relaxation keeps the starting symmetry unless such an order lowers it. All this is at 0 K, for perfectly ordered crystals, without zero-point energy, spin–orbit coupling or a Hubbard U. VASP gives the energies, forces and stresses, and our own optimiser moves the atoms and the cell, with the stress corrected for the finite cutoff.", "caveats": ["Holding 4f in the core can leave false steps in formation energy against La and Lu, which keep it in the valence. We haven't measured them in vdW-DF-cx. A frozen 4f shell overstates the lanthanides' contraction. In our r²SCAN tests against measured cells, insulators' volumes were typically 2% too large with Pr or Nd and 1 to 2% too small with Dy to Tm, against 0.5% too large with Y, La or Lu.", "Tb's filled 4f level can really lie above the anions' bands, and narrow the gap greatly. Tb₂O₃'s measured optical gap is 3.8 eV (quoted by Gillen et al., arXiv:1208.0503), while in our test HSE06 gave 5.1 with that shell frozen.", "Our PAW files hold the 4f electrons of Tb in the core, as those of a trivalent ion, so its 4f moments and levels are left out unless a method treats that shell by name."]}, "notes": ["Tb is calculated as trivalent, with its 4f electrons held in the core, so their moment and levels are left out."], "structure": {"cell": {"a": 6.305, "c": 12.276}, "sites": [["Tb", "2a", 0, 0, 0], ["Tb", "4b", "1/3", "2/3", 0.0377], ["In", "6c", 0.3335, 0, 0.2713], ["O", "2a", 0, 0, 0.304], ["O", "4b", "1/3", "2/3", 0.2412], ["O", "6c", 0.3045, 0, 0.1], ["O", "6c", 0.3635, 0, 0.4408]], "relaxed_in": "vdW-DF-cx", "starting_structure": "a measured one from the Crystallography Open Database", "before_relaxation": {"space_group": "P6_3cm", "cell": {"a": 6.309, "c": 12.307}, "sites": [["Tb", "2a", 0, 0, 0], ["Tb", "4b", "1/3", "2/3", 0.0321], ["In", "6c", 0.334, 0, 0.2688], ["O", "2a", 0, 0, 0.3], ["O", "4b", "1/3", "2/3", 0.246], ["O", "6c", 0.317, 0, 0.1001], ["O", "6c", 0.3654, 0, 0.4367]]}}, "values": {"volume_Å3_per_atom": 14.09, "density_g_per_cm3": 7.59, "formation_energy_eV_per_atom": -2.687, "band_gap_eV": 2.1, "least_direct_gap_eV": 2.24, "magnetic_order_without_4f_moments": "none"}, "measured": ["Measured at an unlisted temperature: a = 6.309 Å and c = 12.307 Å (Min et al., Crystals, 2023; COD 1568586). The relaxed volume is 0.4% smaller. In the measured cell, the relaxed fractional coordinates put every atom within 0.09 Å of its measured place."], "notes_on_the_results": {"notes": ["Relaxed TbInO₃: space group P6_3cm, 30 atoms in the primitive cell, 14.09 Å³ per atom, 7.59 g/cm³", "Neighbours: Tb1 and Tb2 have 7 O at 2.28 to 2.50 Å. In has 5 O at 2.09 to 2.14 Å [InO₅ trigonal bipyramid]. O1 and O2 have 3 In at 2.13 to 2.14 Å and 1 Tb at 2.41 to 2.50 Å. O3 and O4 have 1 In at 2.09 to 2.11 Å and 3 Tb at 2.28 to 2.40 Å. The shortest Tb–In distance is 3.51 Å, In–In 3.64 Å and Tb–Tb 3.64 Å.", "Formation energy: −2.687 eV per atom, from hcp Tb (space group P6_3/mmc), tetragonal In (space group I4/mmm) and O₂ molecules.", "Holding 4f in the core can leave false steps in formation energy against La and Lu, which keep it in the valence. We haven't measured them in vdW-DF-cx. A frozen 4f shell overstates the lanthanides' contraction. In our r²SCAN tests against measured cells, insulators' volumes were typically 2% too large with Pr or Nd and 1 to 2% too small with Dy to Tm, against 0.5% too large with Y, La or Lu. Tb's filled 4f level can really lie above the anions' bands, and narrow the gap greatly. Tb₂O₃'s measured optical gap is 3.8 eV (quoted by Gillen et al., arXiv:1208.0503), while in our test HSE06 gave 5.1 with that shell frozen.", "Magnetism: no moments survive from a start with parallel spins. Tb's 4f moment is left out, since its 4f electrons are held in the core.", "Band gap (vdW-DF-cx): 2.10 eV, indirect, from a point near k = (0.39, 0, 0) to Γ. The least direct gap is 2.24 eV, at Γ. Here k is in the reciprocal axes of the conventional cell."]}, "run_times": {"this_calculation": ["The learned potential PET-OMat, first guess at the structure, which DFT may not use (30 atoms): 9 s on 4 vCPUs (AMD EPYC).", "VASP, vdW-DF-cx single point, 2 runs (30 atoms): 1.9 min (18 k-points, spin-polarised, light settings) and 2.5 min (75 k-points) on 32 vCPUs.", "The learned potential PET-OMat, finite-difference Hessian to precondition DFT's relaxation (30 atoms): 8 s on 4 vCPUs (AMD EPYC).", "VASP, vdW-DF-cx relaxation (30 atoms, 18 k-points, 3 steps): 4.0 min on 32 vCPUs (Intel Xeon).", "VASP, vdW-DF-cx single point with band energies (30 atoms, 32 k-points, bands at 53 k-points): 9.1 min on 32 vCPUs (Intel Xeon).", "Together these used 9.3 vCPU-hours."]}}